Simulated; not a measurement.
{"material": "amorphous Zr₆₀La₄₀ oxide", "family": "amorphous high-κ oxides", "design": {"base": "Zr", "second": "La", "second_percent": 40, "third": null, "third_percent": 0, "fourth": null, "fourth_percent": 0, "nitrogen": 0}, "nominal_atomic_percent": {"La": 14.29, "O": 64.29, "Zr": 21.43}, "method": "One cell of this glass, which learned potentials quenched from the melt and DFT then relaxed. One cell's values scatter about the glass's. Springs kept the hot anions from pairing. So fast a quench leaves more disorder than a real glass has, and the composition may really crystallise or unmix. VASP then calculated the cells in r²SCAN+rVV10 at one k-point, without spin. A cell counts as relaxed if no force is over 0.15 eV/Å. A learned potential proposes how the ions follow a strain or a field, and directions in which it slides are pinned. That can leave one cell's modulus a fifth too high. The moduli are Voigt's averages, an upper bound. Neighbours are counted within 1.32 times the cation's usual distance to its three nearest anions, and their means are over the cations. The mean bond length averages each kind of bond's median. The formation energy is from the elements' crystals and molecules, whose runs had their own cutoff and k-meshes, with no correction. The electrons' responses are plain r²SCAN's. The spectrum is of independent electrons on a finer mesh, with the empty bands raised by HSE06's shift. Tauc's line is fitted where α is 30,000 to 200,000 per cm, and no gap is given where it ends well below the cells' lowest transitions. The index is at 633 nm, from ε∞ in a finite field, with that spectrum's dispersion.", "check_against_measurements": {"summary": "Against measurements on dense films and bulk glasses of oxides and oxynitrides, this method's mean error, and its root-mean-square error in a change, were: density 1% low and 5% (45 cases); Young's modulus 18% low and 21% (29 cases); index 1% high and 3% (34 cases); dielectric constant κ 3% low and 37% (76 cases); Tauc gap 13% low and 23% (31 cases, and 1 with no value). Over amorphous materials of all sorts, they were 1% high and 2% for 50 bond lengths, and 1% high and 13% for 53 coordination numbers. No formation energy or thermal conductivity was compared.", "properties": {"density": {"bar": "met", "least_change_taken_as_resolved": "12%"}, "Young's modulus": {"bar": "missed, with an error in a change of 21% (23% among films), against a bar of 11% and 64% for predicting no change", "least_change_taken_as_resolved": "26%"}, "refractive index": {"bar": "missed, with an error in a change of 4.1% among films, against a bar of 3.5% and 19% for predicting no change", "least_change_taken_as_resolved": "7%"}, "dielectric constant κ": {"bar": "missed, with an error in a change of 37% (45% among films), against a bar of 15% and 90% for predicting no change", "least_change_taken_as_resolved": "57%"}, "Tauc gap": {"bar": "missed, with an error in a change of 23%, against a bar of 9% and 39% for predicting no change", "least_change_taken_as_resolved": "26%"}, "mean bond length": {"bar": "missed, with an error in a change of 2.7% among films, against a bar of 2% and 22% for predicting no change", "least_change_taken_as_resolved": "4%"}, "mean coordination number": {"bar": "missed, with an error in a change of 13% (15% among films), against a bar of 10% and 69% for predicting no change", "least_change_taken_as_resolved": "17%"}}}, "known_limit": "In the comparison with measurements, five of nine films with much La or Zr had a calculated κ of 1.6 to 1.8 times the measured one, though two of LaLuO₃ had a third too little. So a rise in κ that comes from adding either may not be real.", "atoms_in_the_cell": {"La": 14, "O": 63, "Zr": 21}, "density_g_per_cm3": 5.791, "youngs_modulus_gpa": 118.323, "mean_coordination": 6.571, "mean_bond_length_angstrom": 2.291, "formation_energy_ev_per_atom": -3.725, "bulk_modulus_gpa": 114.603, "shear_modulus_gpa": 44.552, "failures": [], "structure_from_the_learned_potential": {"cubic_cell_side_angstrom": 11.202, "positions_angstrom": {"La": [[10.352, 11.065, 7.785], [8.144, 6.018, 9.139], [0.988, 0.918, 0.018], [5.351, 0.588, 0.269], [3.112, 6.051, 7.051], [8.367, 5.975, 4.481], [0.341, 9.218, 2.246], [0.365, 4.239, 9.809], [10.745, 3.604, 6.609], [6.166, 3.821, 6.792], [7.344, 4.034, 1.231], [5.029, 6.322, 3.301], [10.983, 7.597, 7.036], [2.857, 9.431, 8.999]], "O": [[9.394, 8.237, 3.559], [4.301, 8.141, 6.51], [9.362, 4.902, 11.07], [7.329, 3.894, 8.981], [4.931, 3.419, 0.346], [10.575, 5.833, 5.318], [6.33, 5.85, 10.921], [4.865, 10.982, 2.368], [1.629, 3.029, 8.131], [7.462, 1.786, 0.039], [3.459, 5.608, 1.724], [1.811, 7.506, 8.172], [4.028, 2.357, 6.51], [10.755, 9.866, 5.553], [10.348, 8.942, 8.908], [1.815, 10.264, 3.826], [1.171, 3.196, 0.713], [0.35, 1.296, 6.52], [3.976, 7.079, 10.399], [4.008, 8.438, 3.709], [2.685, 4.778, 10.652], [7.805, 10.264, 0.723], [6.644, 1.456, 7.946], [8.456, 3.682, 5.734], [7.872, 7.99, 10.739], [1.418, 0.257, 9.055], [4.215, 10.862, 4.904], [1.937, 8.815, 0.381], [9.996, 11.023, 3.23], [0.914, 6.874, 2.266], [9.892, 8.202, 0.941], [6.727, 4.725, 3.33], [10.112, 2.06, 1.048], [5.966, 8.192, 1.625], [2.206, 1.48, 4.934], [8.264, 6.376, 1.972], [6.334, 7.836, 8.657], [10.463, 10.67, 0.501], [8.571, 8.339, 6.437], [7.531, 10.149, 3.238], [9.92, 2.368, 8.688], [1.693, 7.361, 5.157], [3.921, 2.613, 3.112], [3.157, 1.293, 0.959], [4.66, 4.877, 8.288], [1.979, 10.201, 6.766], [4.38, 4.941, 5.225], [10.355, 5.494, 8.148], [8.671, 11.133, 9.39], [10.486, 2.35, 4.315], [4.891, 9.828, 10.391], [4.021, 0.154, 7.958], [7.937, 2.023, 2.708], [0.476, 6.272, 10.936], [6.499, 10.037, 5.854], [8.891, 0.45, 5.745], [6.317, 1.851, 5.25], [1.762, 4.016, 3.173], [6.634, 7.816, 4.377], [7.027, 6.057, 6.616], [10.425, 4.863, 2.789], [1.107, 1.14, 2.605], [1.692, 4.575, 5.666]], "Zr": [[5.585, 9.688, 3.821], [4.655, 5.013, 10.224], [5.447, 0.531, 6.58], [6.448, 7.993, 6.679], [5.796, 8.074, 10.716], [0.299, 0.455, 4.629], [2.248, 6.83, 0.451], [3.081, 3.559, 1.347], [0.89, 5.766, 4.058], [8.849, 0.55, 1.639], [8.769, 9.695, 4.909], [11.198, 2.95, 2.492], [10.178, 6.181, 1.18], [9.241, 9.498, 10.474], [3.158, 0.661, 3.126], [3.168, 3.351, 4.874], [7.97, 8.411, 1.937], [2.307, 1.273, 7.361], [2.811, 9.12, 5.318], [8.046, 1.987, 9.305], [8.215, 2.005, 4.687]]}}, "structure_relaxed_by_dft": {"cubic_cell_side_angstrom": 11.176, "positions_angstrom": {"La": [[10.311, 11.06, 7.783], [8.14, 5.992, 9.122], [0.945, 0.933, 0.009], [5.294, 0.589, 0.206], [3.109, 6.029, 7.036], [8.368, 5.966, 4.484], [0.347, 9.211, 2.225], [0.357, 4.242, 9.793], [10.724, 3.597, 6.597], [6.147, 3.808, 6.769], [7.324, 4.021, 1.238], [5.039, 6.316, 3.31], [10.956, 7.598, 6.986], [2.823, 9.393, 9.009]], "O": [[9.426, 8.23, 3.534], [4.309, 8.115, 6.497], [9.34, 4.884, 11.054], [7.255, 3.887, 9.029], [4.929, 3.402, 0.358], [10.567, 5.83, 5.309], [6.291, 5.852, 10.923], [4.848, 10.973, 2.322], [1.64, 3.028, 8.147], [7.437, 1.741, 0.074], [3.455, 5.616, 1.75], [1.802, 7.489, 8.143], [4.034, 2.33, 6.491], [10.74, 9.818, 5.577], [10.28, 8.908, 8.868], [1.813, 10.229, 3.815], [1.132, 3.212, 0.725], [0.363, 1.307, 6.529], [3.959, 7.048, 10.331], [4.032, 8.429, 3.705], [2.682, 4.755, 10.657], [7.74, 10.211, 0.695], [6.638, 1.464, 7.928], [8.443, 3.675, 5.755], [7.856, 7.925, 10.733], [1.408, 0.244, 9.049], [4.217, 10.848, 4.875], [1.932, 8.801, 0.363], [9.991, 10.999, 3.239], [0.907, 6.86, 2.251], [9.859, 8.182, 0.93], [6.718, 4.702, 3.345], [10.079, 2.036, 1.034], [5.925, 8.189, 1.618], [2.204, 1.469, 4.93], [8.242, 6.349, 1.977], [6.359, 7.844, 8.63], [10.395, 10.644, 0.5], [8.563, 8.276, 6.384], [7.551, 10.211, 3.191], [9.902, 2.365, 8.704], [1.725, 7.335, 5.13], [3.909, 2.603, 3.104], [3.119, 1.316, 0.934], [4.62, 4.822, 8.257], [2.005, 10.212, 6.734], [4.359, 4.927, 5.206], [10.309, 5.486, 8.131], [8.61, 11.102, 9.358], [10.475, 2.353, 4.343], [4.851, 9.779, 10.361], [4.032, 0.165, 7.98], [7.988, 2.064, 2.709], [0.474, 6.277, 10.902], [6.51, 10.014, 5.817], [8.905, 0.446, 5.744], [6.315, 1.835, 5.231], [1.753, 3.991, 3.168], [6.718, 7.866, 4.244], [6.955, 6.056, 6.544], [10.394, 4.851, 2.801], [1.097, 1.132, 2.604], [1.68, 4.547, 5.664]], "Zr": [[5.589, 9.702, 3.761], [4.653, 4.97, 10.192], [5.437, 0.531, 6.564], [6.444, 7.996, 6.669], [5.777, 8.032, 10.694], [0.304, 0.442, 4.646], [2.251, 6.816, 0.447], [3.053, 3.557, 1.344], [0.903, 5.749, 4.045], [8.787, 0.518, 1.634], [8.76, 9.667, 4.878], [11.133, 2.926, 2.494], [10.164, 6.171, 1.187], [9.187, 9.457, 10.444], [3.141, 0.665, 3.105], [3.158, 3.33, 4.861], [7.934, 8.37, 1.953], [2.316, 1.271, 7.362], [2.83, 9.1, 5.307], [8.022, 1.987, 9.309], [8.215, 2.006, 4.686]]}}, "run_times": ["melt and quench on the learned potential PET-MAD-S 1.6, 6 runs (98 atoms): 3,520 to 15,128 s each on 4 vCPUs (AMD EPYC, Intel Xeon).", "r²SCAN+rVV10 relaxation in VASP, 6 runs (98 atoms): 391 to 1,159 s each on 16 vCPUs (AMD EPYC, Intel Xeon).", "r²SCAN response to a field in VASP, 4 runs (98 atoms): 1,867 to 3,916 s each on 16 vCPUs (AMD EPYC, Intel Xeon).", "r²SCAN+rVV10 force constants in VASP, 4 runs (98 atoms): 800 to 982 s each on 16 vCPUs (AMD EPYC, Intel Xeon).", "r²SCAN+rVV10 elastic constants in VASP, 6 runs (98 atoms): 1,398 to 2,228 s each on 16 vCPUs (AMD EPYC).", "HSE06 levels in VASP, 4 runs (98 atoms): 412 to 696 s each on 16 vCPUs (AMD EPYC, Intel Xeon).", "r²SCAN optical spectrum in VASP, 4 runs (98 atoms): 985 to 1,517 s each on 16 vCPUs (AMD EPYC, Intel Xeon).", "r²SCAN response to a field in VASP (again, by damped steps, as the Born charges had missed their sum rule) (98 atoms): 6,436 s on 16 vCPUs (AMD EPYC)."]}